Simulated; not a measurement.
{"formula": "SrYAlSe4", "space_group": "P2_1/m", "property": "Bader charges", "method": {"name": "r²SCAN+rVV10, with Bader's analysis of the density", "program": "our DFT code", "known_error": "In our tests on over 100 crystals, our DFT code's and VASP's mean charges of an element differed by 0.01 e in the median, and by about 0.3 e at most, in perchlorates, where our DFT code's match a calculation with all the electrons."}, "notes": ["A Bader charge is not an oxidation state: in a salt it's usually smaller, and in an alloy it also counts how the atoms share the space.", "Our own script averages the atoms' charges, and gives any maximum of the density on a bond between two like atoms of a non-metal or metalloid to those atoms.", "The remaining notes are on the crystal's structure and ground state.", "The gap in r²SCAN+rVV10 is typically 20 to 30% too narrow, by our tests."], "structure": {"cell": {"a": 6.749, "b": 6.919, "c": 8.263, "beta": 107.14}, "sites": [["Sr", "2e", 0.2408, 0.25, 0.0582], ["Y", "2e", 0.2262, 0.25, 0.5558], ["Al", "2e", 0.7627, 0.25, 0.681], ["Se", "2e", 0.553, 0.25, 0.401], ["Se", "2e", 0.5646, 0.25, 0.87], ["Se", "4f", 0.0067, 0.5068, 0.7316]], "relaxed_in": "r²SCAN+rVV10", "starting_structure": "a calculated one from the Alexandria database"}, "values": {"mean_charges_e": {"Sr": 1.56, "Y": 1.99, "Al": 2.25, "Se": -1.45}, "mean_basin_volumes_Å3": {"Sr": 19.7, "Y": 15.8, "Al": 5.5, "Se": 35.8}}, "ground_state": {"method": "r²SCAN+rVV10", "program": "our DFT code", "energy_above_hull_meV_per_atom": 72, "magnetic_order": "none"}, "run_times": {"this_property": ["Our DFT code, r²SCAN+rVV10 single point with Bader charges (14 atoms, 120 k-points): 22 s on 16 vCPUs (AMD EPYC)."]}}